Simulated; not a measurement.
{"formula": "Sr2NiPt", "space_group": "R3m", "property": "one free layer's structure and bands, and the energy to peel it off the crystal", "method": {"name": "r²SCAN+rVV10", "program": "dft", "known_error": "Layers with moments or a Hubbard U are all but untested against measurement, and in our tests of r²SCAN+rVV10 on others its exfoliation energies lay within the wide scatter of measurements for three crystals and 35% under the one measurement for a fourth, and of gapless layers only graphene has been compared, whose work function it put 0.3 eV too low."}, "notes": ["The layer's values leave out spin–orbit coupling.", "The free layer keeps the order of spins that it has within the crystal, though the crystal as a whole is antiferromagnetic, and no other was tried.", "r²SCAN can give a metal moments that the real one lacks, so the layer's may be false, and so may the bands that it has with them.", "The layer was relaxed with about 14 Å of vacuum between its images, keeping its symmetry, and wasn't tested for distortions or unstable vibrations. Its cell is converged to about 0.3% by its stress, with any steps made between relaxations in fixed cells.", "The space group and the ground state are the bulk crystal's, as are the sizes of the errors in the later notes, though their warnings about the method hold for the layer too."], "caution": "Some of these results are doubtful; see the notes after them.", "structure": {"free_layer": {"layer_group_in_its_standard_setting": "p-6m2", "cell": {"a": 4.268, "b": 4.268, "gamma": 120.0}, "columns": ["element", "x", "y", "height_Å", "moment_within_its_sphere_μB"], "atoms": [["Sr", 0.0, 0.0, -1.925, -0.01], ["Sr", 0.0, 0.0, 1.925, -0.01], ["Ni", 0.6667, 0.3333, 0.0, -0.57], ["Pt", 0.3333, 0.6667, 0.0, -0.14]], "relaxed_in": "r²SCAN+rVV10"}, "bulk_crystal": {"cell": {"a": 4.217, "c": 23.62}, "sites": [["Sr", "3a", 0, 0, 0], ["Sr", "3a", 0, 0, 0.1687], ["Ni", "3a", 0, 0, 0.4175], ["Pt", "3a", 0, 0, 0.7511]], "relaxed_in": "r²SCAN+rVV10", "starting_structure": "a calculated one from the Alexandria database"}}, "values": {"exfoliation_energy_meV_per_Å2": 46.9, "exfoliation_energy_meV_per_atom": 181, "layer_band_gap_eV": 0.0, "layer_states_at_fermi_level_per_eV_per_atom": 0.36, "layer_work_function_eV": 2.95, "layer_magnetic_order": "ferromagnetic", "layer_net_moment_μB_per_formula_unit": 1.17, "layer_thickness_between_outermost_nuclei_Å": 3.85, "layer_strain_when_freed_percent": 1.2, "layer_spacing_in_the_crystal_Å": 7.87, "shortest_contact_between_layers_Å": 4.59}, "ground_state": {"method": "r²SCAN+rVV10", "program": "dft", "energy_above_hull_meV_per_atom": 56, "magnetic_order": "antiferromagnetic", "kind_of_order_is_decided_in_this_method": false}, "notes_on_the_results": {"notes": ["Those differ slightly, which adds to the error of any difference between the runs, and can by itself fail a check.", "The shortest contact between the crystal's layers is Sr–Sr, which may be partly a chemical bond, unlike those in the van der Waals crystals of our tests.", "The remaining notes are on the crystal's structure and ground state.", "The magnetic order is undecided, since the lowest states are too close to rank with confidence. DFT often gives a metal weak moments that the real one lacks, so this one's may not be real."]}, "run_times": {"this_property": ["r²SCAN+rVV10 single point, 2 runs (8 atoms, 845 k-points, spin-polarised): 59 s to 2.4 min each on 16 vCPUs (AMD EPYC).", "r²SCAN+rVV10 single point, 2 runs (4 atoms, 169 k-points, spin-polarised, cell with vacuum): 55 s to 4.2 min each on 4 vCPUs (AMD EPYC).", "r²SCAN+rVV10 relaxation in a fixed cell, 3 runs (4 atoms, 169 k-points, spin-polarised, cell with vacuum, 4 steps): 43 to 89 s each on 16 vCPUs (AMD EPYC), summing to 3.0 min.", "r²SCAN+rVV10 single point with band energies (4 atoms, 169 k-points, bands at 90 k-points, spin-polarised, cell with vacuum): 34 s on 16 vCPUs (AMD EPYC).", "Together these used 2.2 vCPU-hours."]}}